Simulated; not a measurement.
{"formula": "MgNiFe4O8", "space_group": "C2/m", "property": "dielectric response", "method": {"name": "r²SCAN+U (U = 2.4 eV on Ni and 2.5 eV on Fe) finite displacements for the vibrations and the Born charges, by forces and Berry phases, and HSE06 perturbation theory for the electronic permittivity, at 0 K, in its magnetic order", "program": "dft", "known_error": "In our tests of this method on magnetic insulators in which HSE06 gave a value, most of them with a U, the electronic permittivity was typically 5% from the measured one (12 crystals, whose mean errors reached 10%), and the static one typically 7% (15, many measured at room temperature, whose mean errors reached 21%)."}, "notes": ["Perturbation theory here doesn't take r²SCAN with spin, so the electronic permittivity is HSE06's, on the same structure.", "The indices and the reflectance, at normal incidence, hold well below the gap and above the vibrations, and the polarisability is by Clausius and Mossotti's relation. A single permittivity is a mean over directions, and the single index and the reflectance follow from the mean electronic permittivity. The principal indices are listed lowest first, and the birefringence is their spread.", "Tensors have x along a and y in the plane of a and b, and a Born tensor is that of the atom at its site's listed position, with a row for each direction of the field. An element's sites are numbered in the structure's order.", "The listed frequencies are harmonic, at Γ and transverse, with each degenerate set given once. Stability away from Γ wasn't calculated.", "The remaining notes are on the crystal's structure and ground state.", "In our tests on oxides, the gap in r²SCAN with a U missed measured ones by 0.5 eV on average, and was about as often too wide as too narrow.", "r²SCAN+U can choose the wrong magnetic order, or give one to a crystal that really has none."], "values": {"static_permittivity": 13.3, "electronic_permittivity": 5.02, "ionic_permittivity": 8.25, "refractive_index": 2.24, "principal_refractive_indices": [2.214, 2.241, 2.264], "birefringence": 0.05, "reflectance_below_the_gap": 0.146, "electronic_polarisability_Å3_per_formula_unit": 20.0, "static_permittivity_tensor": [[12.8, 0, 0.4], [0, 15.2, 0], [0.4, 0, 11.8]], "electronic_permittivity_tensor": [[5.03, 0, 0.11], [0, 5.02, 0], [0.11, 0, 5.0]], "born_charges_e": [{"site": "Mg", "mean": 2.17, "tensor": [[1.93, 0, 0.11], [0, 2.29, 0], [0.04, 0, 2.3]]}, {"site": "Ni", "mean": 1.91, "tensor": [[2.04, 0, -0.12], [0, 2.16, 0], [0.01, 0, 1.55]]}, {"site": "Fe1", "mean": 3.76, "tensor": [[3.91, -0.25, 0.26], [-0.32, 4.05, -0.22], [0.21, -0.27, 3.3]]}, {"site": "Fe2", "mean": 3.21, "tensor": [[3.17, 0, -0.01], [0, 2.98, 0], [-0.02, 0, 3.47]]}, {"site": "O1", "mean": -2.32, "tensor": [[-2.82, 0, 0.71], [0, -2.28, 0], [0.61, 0, -1.87]]}, {"site": "O2", "mean": -2.36, "tensor": [[-1.73, 0, -0.03], [0, -2.14, 0], [0.23, 0, -3.21]]}, {"site": "O3", "mean": -2.16, "tensor": [[-2.26, 0.33, -0.46], [0.53, -2.42, 0.51], [-0.53, 0.47, -1.8]]}], "infrared_active_frequencies_cm-1": [148, 155, 169, 184, 195, 218, 248, 257, 338, 352, 365, 374, 381, 396, 404, 404, 410, 453, 481, 489, 534, 548, 567, 682], "permittivity_that_each_adds": [0.06, 0.31, 0.11, 0.12, 0.14, 0.1, 0.04, 0.21, 2.26, 0.4, 0.83, 0.0, 0.58, 0.67, 0.19, 0.05, 0.05, 0.21, 0.01, 0.03, 0.72, 0.65, 0.5, 0.01], "other_optical_frequencies_cm-1": [209, 215, 219, 319, 323, 332, 336, 344, 470, 484, 489, 556, 577, 606, 702], "highest_polar_longitudinal_frequency_cm-1": 720}, "structure": {"cell": {"a": 10.187, "b": 5.934, "c": 5.905, "beta": 124.88}, "sites": [["Mg", "2a", 0, 0, 0], ["Ni", "2c", 0, 0, 0.5], ["Fe", "4f", 0.25, 0.25, 0.5], ["Fe", "4i", 0.3799, 0, 0.1308], ["O", "4i", 0.2472, 0, 0.2627], ["O", "4i", 0.2486, 0, 0.7366], ["O", "8j", 0.0107, 0.2413, 0.2612]], "relaxed_in": "r²SCAN+U (U = 2.4 eV on Ni and 2.5 eV on Fe)", "starting_structure": "a calculated one from the Materials Project"}, "ground_state": {"method": "r²SCAN+U", "program": "dft", "energy_above_hull_meV_per_atom": 1, "magnetic_order": "ferrimagnetic"}, "notes_on_the_results": {"notes": ["Of the 8.25 that the ions add to the mean permittivity, 2.26 comes from the vibration at 338 cm⁻¹ (kinetic energy 79% O and 16% Fe), 0.83 from that at 365 cm⁻¹ (46% Fe, 42% O and 11% Ni) and 0.72 from that at 534 cm⁻¹ (85% O and 13% Fe). The lowest vibration that adds 0.1 or more is at 155 cm⁻¹ (75% Fe), and adds 0.31. The polar vibrations' mean frequency, weighted by what each adds and taken over inverse squares, is 327 cm⁻¹.", "The lowest optical vibration's kinetic energy is 72% Fe and 19% Ni, and the highest one's 100% O.", "The structure's symmetry forbids piezoelectricity.", "For comparison, the crystal was relaxed again and calculated wholly in PBEsol, with a U of 3.5 eV on Fe and 6.2 eV on Ni. Its volume there is 0.5% smaller. Its gap on the k-mesh is then 1.08 eV. That gives a mean electronic permittivity of 6.53 and a static one of 15.8, with the lowest vibration at 137 cm⁻¹. That relaxation, and any run in PBEsol with phonons or Berry phases, count in this record's times, but not in its values."]}, "run_times": {"this_property": ["r²SCAN+U finite-difference Γ-point phonons with their ground state (14 atoms, 5×5×5 k-mesh, spin-polarised): 4.9 min on 16 vCPUs (Intel Xeon).", "r²SCAN+U single point with Berry-phase polarisation, 9 runs (14 atoms, 5×5×5 k-mesh, spin-polarised): 27 to 43 s each on 4 vCPUs (Intel Xeon), summing to 5.8 min.", "r²SCAN+U single point with Berry-phase polarisation, 17 runs (14 atoms, 5×5×5 k-mesh, spin-polarised): 14 to 31 s each on 16 vCPUs (Intel Xeon), summing to 5.8 min.", "HSE06 single point (14 atoms, 3×3×3 k-mesh, spin-polarised): 19 s on 16 vCPUs (Intel Xeon).", "HSE06 DFPT permittivity and Born charges with their ground state (14 atoms, 3×3×3 k-mesh, further k-points of its own for the field's response, spin-polarised): 6.0 min on 16 vCPUs (Intel Xeon).", "PBEsol+U single point (14 atoms, 4×4×4 k-mesh, spin-polarised): 12 s on 4 vCPUs (AMD EPYC).", "PBEsol+U single point (14 atoms, 294 k-points, spin-polarised): 11 s on 16 vCPUs (AMD EPYC).", "PBEsol+U relaxation (14 atoms, 4×4×4 k-mesh, spin-polarised, 5 steps): 9 s on 16 vCPUs (AMD EPYC).", "PBEsol+U single point with band energies, 2 runs (14 atoms, 294 k-points, spin-polarised): 12 s (bands at 5 k-points) and 19 s (bands at 135 k-points) on 16 vCPUs (AMD EPYC).", "PBEsol+U DFPT Γ-point phonons, permittivity and Born charges with their ground state (14 atoms, 5×5×5 k-mesh, further k-points of its own for the field's response, spin-polarised): 87 s on 16 vCPUs (Intel Xeon).", "Together these used 5.6 vCPU-hours."]}}